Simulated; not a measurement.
{"formula": "Fr3NaCd2F9", "space_group": "P-3m1", "property": "electric field gradients and quadrupole couplings", "method": {"name": "r²SCAN", "program": "dft", "known_error": "In our tests on 74 crystals, none a known magnet or with a U, 83 quadrupole couplings lay typically 10% from the measured ones, but small ones can be far off, and in four salts with nearly degenerate d orbitals Fe's Mössbauer splittings were mostly 1.6 to 3 times too large."}, "notes": ["The gradients are for atoms at rest. Vzz is the tensor's principal value of largest size. A coupling is the size of eQVzz/h, for the isotope's tabulated quadrupole moment Q (Stone, IAEA, INDC(NDS)-0833, 2021). A site's number counts its element's sites in the structure's order.", "We haven't compared a gradient at Fr1 and Fr2 with measurement, so the known error doesn't cover it.", "The gradients are those of the magnetic state, whose order, uneven filling of the orbitals or slight distortion can give a site a gradient or an asymmetry that the structure's symmetry forbids. Where it makes a site's atoms differ, the largest is given. An NQR line leaves out the hyperfine field of that order, which would split it.", "The values leave out spin–orbit coupling.", "The remaining notes are on the crystal's structure and ground state.", "Nearly all the compounds of Fr from which the hull is built are copies of like elements' compounds, so a missing competing phase is likelier than usual.", "Without a U, r²SCAN can turn an insulating oxide or halide with moments into a metal.", "r²SCAN can give a metal moments that are too large, or that the real one lacks, and can choose the wrong order."], "caution": "The crystal's structure or ground state is in some doubt; see the notes after the results.", "structure": {"cell": {"a": 6.372, "c": 7.83}, "sites": [["Fr", "1a", 0, 0, 0], ["Fr", "2d", "1/3", "2/3", 0.3445], ["Na", "1b", 0, 0, 0.5], ["Cd", "2d", "1/3", "2/3", 0.8366], ["F", "3e", 0.5, 0, 0], ["F", "6i", 0.1719, 0.8281, 0.6796]], "relaxed_in": "r²SCAN", "starting_structure": "a guess, made by putting other elements into another crystal's structure, with its cell estimated from like compounds, by learned potentials and a fit to DFT's volumes"}, "values": {"sites": {"Fr1": {"Vzz_1e21_V_per_m2": -8.85, "asymmetry": 0.0}, "Fr2": {"Vzz_1e21_V_per_m2": 4.54, "asymmetry": 0.0}, "Na": {"Vzz_1e21_V_per_m2": -0.22, "asymmetry": 0.0, "Vzz_axis": "along c", "isotope": "23Na", "quadrupole_coupling_size_MHz": 0.558, "highest_NQR_line_MHz": 0.279}, "Cd": {"Vzz_1e21_V_per_m2": 1.07, "asymmetry": 0.0}, "F1": {"Vzz_1e21_V_per_m2": 14.3, "asymmetry": 0.01}, "F2": {"Vzz_1e21_V_per_m2": 10.8, "asymmetry": 0.01}}}, "ground_state": {"method": "r²SCAN", "program": "dft", "energy_above_hull_meV_per_atom": 5, "magnetic_order": "ferromagnetic", "kind_of_order_is_decided_in_this_method": false}, "notes_on_the_results": {"notes": ["At Fr1, Fr2, Cd, F1 and F2, a coarser mesh of k-points may change the gradient by up to a quarter, or by 0.04 × 10²¹ V/m² where it is small.", "The remaining notes are on the crystal's structure and ground state.", "The magnetic order is undecided, since a rougher run with opposed spins, which are slight within the atomic spheres, ended near or below parallel spins and wasn't followed up.", "The ground state's Fermi level lies about 0.1 eV below a gap of about 5.0 eV, with 1 hole between them for every 15 atoms.", "Spin–orbit coupling takes the ground state's density of states at the Fermi level from 0.24 to 0.41 per eV per atom."]}, "run_times": {"this_property": ["r²SCAN single point with electric field gradients, 2 runs (15 atoms, spin-polarised): 45 s (448 k-points) and 82 s (800 k-points) on 16 vCPUs (Intel Xeon)."]}}